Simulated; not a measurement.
{"formula": "AgBr", "space_group": "Fm-3m", "property": "relaxed structure and ground state", "method": {"name": "PBEsol", "program": "dft", "in_general": "The crystal is relaxed with density functional theory in a plane-wave PAW code, using PBEsol, a GGA functional, with spin. DFT starts from a learned potential's guess (PET-MAD or PET-OMat) where that lies near the starting structure, and from the starting structure too where the guess goes far. A few collinear magnetic orders are tried wherever a moment survives, and the relaxation keeps the starting symmetry unless such an order lowers it. All this is at 0 K, for perfectly ordered crystals, without zero-point energy, spin–orbit coupling, a Hubbard U or long-range dispersion forces."}, "structure": {"cell": {"a": 5.675}, "sites": [["Ag", "4a", 0, 0, 0], ["Br", "4b", 0.5, 0.5, 0.5]], "relaxed_in": "PBEsol", "starting_structure": "a measured one from the Crystallography Open Database", "before_relaxation": {"space_group": "Fm-3m", "cell": {"a": 5.772}, "sites": [["Ag", "4a", 0, 0, 0], ["Br", "4b", 0.5, 0.5, 0.5]]}}, "values": {"volume_Å3_per_atom": 22.84, "density_g_per_cm3": 6.82, "formation_energy_eV_per_atom": -0.267, "band_gap_eV": 0.5, "least_direct_gap_eV": 2.57, "magnetic_order": "none"}, "measured": ["Measured at an unlisted temperature: a = 5.772 Å (Hull and Keen, Physical Review B, 1999; COD 9011682). The relaxed volume is 5.0% smaller."], "notes_on_the_results": {"notes": ["Relaxed AgBr: space group Fm-3m, 2 atoms in the primitive cell, 22.84 Å³ per atom, 6.82 g/cm³", "Neighbours: Ag has 6 Br at 2.84 Å [AgBr₆ octahedron]. Br has 6 Ag at 2.84 Å.", "Formation energy: −0.267 eV per atom, from fcc Ag (space group Fm-3m) and solid Br₂ (space group Cmce).", "Magnetism: no moments. No lower state came from starting with parallel or opposed spins.", "Band gap (PBEsol): 0.50 eV, indirect, from L to Γ. The least direct gap is 2.57 eV, at Γ."]}, "run_times": {"this_calculation": ["PBEsol single point, 5 runs: from 1 s (2 atoms, 6×6×6 k-mesh, spin-polarised) to 2 s (4 atoms, 108 k-points, spin-polarised, light settings) on 4 vCPUs, summing to 6 s.", "PBEsol relaxation (2 atoms, 7×7×7 k-mesh, 5 steps): 2 s on 4 vCPUs (Intel Xeon).", "PBEsol single point with band energies, 2 runs (2 atoms, 8×8×8 k-mesh): 1 s (bands at 97 k-points) and 1 s (bands at 12 k-points) on 4 vCPUs (Intel Xeon).", "Together these used 40 vCPU-seconds."]}}